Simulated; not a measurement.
{"formula": "PbTi2O6", "space_group": "C2/m", "property": "pair of antisites", "of": {"defect": "Pb and Ti on each other's sites", "charge": 0}, "method": {"name": "r²SCAN supercell, relaxed in a fixed cell", "program": "dft", "known_error": "It wasn't checked against measurement; in our tests larger cells changed it by up to 0.52 eV, and may change it by more where the two atoms aren't neighbours or leave their sites."}, "notes": ["Two nearby atoms of unlike elements, from among Pb and Ti, were exchanged in a supercell of 108 atoms that repeats every 11.0 Å, and all atoms were relaxed in the fixed cell.", "Only the neutral defect was calculated, though in a crystal with a gap a charged one may cost less.", "The values leave out spin–orbit coupling.", "The remaining notes are on the crystal's structure and ground state.", "The gap in r²SCAN is typically 20 to 30% too narrow, by our tests."], "values": {"energy_to_exchange_two_nearby_atoms_eV": 1.84}, "structure": {"cell": {"a": 9.827, "b": 3.657, "c": 6.711, "beta": 115.84}, "sites": [["Pb", "2a", 0, 0, 0], ["Ti", "4i", 0.177, 0, 0.6155], ["O", "4i", 0.0156, 0, 0.6932], ["O", "4i", 0.2899, 0, 0.4145], ["O", "4i", 0.3484, 0, 0.8946]], "relaxed_in": "r²SCAN", "starting_structure": "a calculated one, made by putting other elements into a structure from the Materials Project or the Crystallography Open Database and relaxing it with the learned potential PET-OMat"}, "ground_state": {"method": "r²SCAN", "program": "dft", "energy_above_hull_meV_per_atom": 17, "magnetic_order": "none"}, "notes_on_the_results": {"notes": ["The cheapest pair is Pb–Ti (3.69 Å), whose exchange takes 1.84 eV.", "The mean distance to the atoms that were nearest to each site goes from 2.22 to 2.22 Å with Ti on Pb's site (6 O, which end at 1.85 to 2.83 Å) and from 1.92 to 2.14 Å with Pb on Ti's site (5 O, which end at 2.06 to 2.37 Å). Those atoms are each site's nearest before the swap, and needn't be so afterwards. The distances that shorten by 0.4 Å or more, to under 3.6 Å, are 1 O–Ti from 2.99 to 2.10 Å, 2 Ti–Ti from 3.60 to 3.11 Å, 1 Ti–Ti from 3.72 to 3.26 Å, 2 O–Ti from 4.00 to 3.54 Å and 1 O–O from 4.26 to 3.49 Å. One Ti atom moves by 0.6 Å.", "The crystal's gap in r²SCAN is 1.40 eV, and the swap leaves no level deep in it, and no free electrons or holes.", "A learned potential (PET-OMat) gave DFT its first guesses, and found no other low minimum by pushing the atoms around this pair, leaving aside any in which it goes back. Also relaxed: Pb–Ti (3.60 Å), 0.27 eV higher; Pb–Ti (3.72 Å), 0.40 eV higher."]}, "run_times": {"this_property": ["The learned potential PET-OMat, relaxations of a supercell with an antisite pair (108 atoms, 3 defect positions): 70 s on 16 vCPUs (Intel Xeon).", "r²SCAN relaxation in a fixed cell, 4 runs (108 atoms, 6 k-points): from 49 s (6 steps) to 83 s (9 steps) on 16 vCPUs (AMD EPYC), summing to 4.2 min.", "r²SCAN single point, 7 runs (108 atoms): from 49 s to 62 s (both of those: 6 k-points, spin-polarised) on 16 vCPUs (AMD EPYC), summing to 6.5 min.", "r²SCAN single point, 2 runs (9 atoms): 9 s (72 k-points) and 10 s (180 k-points) on 4 vCPUs (Intel Xeon).", "Together these used 3.2 vCPU-hours.", "Its runs, timed or not, include those on the perfect crystal."]}}